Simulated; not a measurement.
{"formula": "Ni2Ge(BO3)2", "space_group": "R-3", "property": "phonon spectrum", "method": {"name": "harmonic phonons by finite displacements in r²SCAN+U+rVV10", "program": "Our DFT code for the forces and phonopy 4.13 for the interpolation, with our own scripts for the force constants and sums", "known_error": "In our tests of r²SCAN, 11 of 136 crystals with a measured structure had an imaginary mode, and in 7 crystals whose lowest mode was at 20i to 73i cm⁻¹, VASP's lay within 9 cm⁻¹ of it."}, "notes": ["The force constants are from frozen waves at 4 distinct wavevectors, on a superlattice that is at least 9 Å across.", "The LO–TO splitting is from Born charges and ε∞ found by perturbation theory in our DFT code with PBEsol+U, on the crystal as relaxed in PBEsol+U, with a U of 6.2 eV on Ni, so the longitudinal modes and the highest frequency are less sure than the rest.", "The optical frequencies at Γ are without the shift of the longitudinal modes.", "The zone's boundary is listed only where a wave doubles the cell.", "The dispersion's lines are in the reciprocal axes of the conventional cell, and run from Γ up to the wave that doubles the primitive cell. A point with * is interpolated, which is least sure for the lowest branches, and can make a real mode imaginary. At ζ = 0 the longitudinal modes have their shift for that direction. On a superlattice under 10 Å across, a low mode with * can be off by half or more, as one was in our test of HfVGe. A mode with * that lies below the lowest calculated one may be the interpolation's own error.", "A negative frequency is an imaginary one.", "Wavevectors q are in the reciprocal axes of the conventional cell.", "The remaining notes are on the crystal's structure and ground state.", "In our tests on oxides of divalent Mn or Ni, the gap in r²SCAN with a U was mostly too narrow, by up to 1.8 eV.", "r²SCAN+U+rVV10 can choose the wrong magnetic order, or give one to a crystal that really has none."], "caution": "Some of these results are doubtful; see the notes after them.", "values": {"has_imaginary_modes": true, "most_imaginary_frequency_cm-1": -112, "most_imaginary_at": "q = (1/2, 0, 1/2)", "highest_frequency_cm-1": 1313, "optical_frequencies_at_gamma_cm-1": [-77, 113, 113, 174, 206, 206, 240, 240, 251, 251, 309, 329, 329, 330, 330, 339, 404, 445, 610, 610, 624, 624, 689, 767, 899, 914, 1177, 1177, 1181, 1181], "highest_longitudinal_frequency_at_gamma_cm-1": 1313, "frequencies_at_zone_boundary_cm-1": {"q = (1/2, 0, 1/2)": [-112, 64, 103, 127, 149, 155, 189, 195, 200, 229, 246, 254, 280, 308, 310, 316, 319, 351, 376, 397, 414, 589, 607, 621, 627, 700, 765, 906, 914, 1181, 1188, 1208, 1311], "q = (0, 1/2, 1)": [-84, -81, 99, 125, 149, 165, 180, 198, 208, 234, 268, 272, 279, 291, 310, 334, 337, 355, 360, 388, 402, 598, 600, 616, 633, 696, 765, 906, 913, 1190, 1201, 1229, 1247], "q = (0, 0, 3/2)": [61, 61, 69, 69, 133, 133, 144, 164, 218, 223, 223, 295, 295, 300, 300, 339, 355, 359, 359, 422, 452, 611, 611, 624, 624, 733, 771, 905, 910, 1164, 1164, 1196, 1196]}, "dispersion_cm-1": {"(ζ, 0, 0)": {"ζ = 0": [-77, 0, 0, 0, 113, 134, 174, 206, 206, 240, 240, 251, 253, 309, 329, 329, 330, 339, 404, 414, 445, 610, 616, 624, 624, 689, 767, 899, 914, 1177, 1181, 1181, 1313], "ζ = 3/8*": [-112, 92, 103, 124, 131, 145, 189, 195, 212, 223, 251, 260, 265, 295, 308, 316, 334, 355, 381, 400, 410, 595, 605, 621, 629, 696, 766, 904, 916, 1184, 1187, 1203, 1309], "ζ = 3/4*": [59, 81, 95, 113, 135, 142, 163, 178, 196, 228, 241, 264, 295, 298, 308, 321, 328, 365, 373, 412, 419, 598, 614, 620, 624, 709, 766, 904, 910, 1179, 1190, 1196, 1260], "ζ = 3/2": [-84, -81, 99, 125, 149, 165, 180, 198, 208, 234, 268, 272, 279, 291, 310, 334, 337, 355, 360, 388, 402, 598, 600, 616, 633, 696, 765, 906, 913, 1190, 1201, 1229, 1247]}, "(ζ, ζ, 0)": {"ζ = 0": [-77, 0, 0, 0, 113, 134, 174, 206, 206, 240, 240, 251, 253, 309, 329, 329, 330, 339, 404, 414, 445, 610, 616, 624, 624, 689, 767, 899, 914, 1177, 1181, 1181, 1313], "ζ = 1/4*": [-114, 93, 108, 119, 130, 146, 178, 200, 213, 240, 254, 268, 280, 289, 302, 317, 331, 358, 369, 396, 401, 594, 609, 616, 628, 697, 766, 905, 917, 1185, 1194, 1217, 1292], "ζ = 1/3*": [-105, 47, 114, 118, 141, 151, 168, 208, 210, 253, 256, 274, 283, 294, 313, 315, 327, 355, 368, 380, 396, 593, 611, 615, 625, 697, 765, 907, 915, 1189, 1205, 1231, 1260], "ζ = 1/2": [-84, -81, 99, 125, 149, 165, 180, 198, 208, 234, 268, 272, 279, 291, 310, 334, 337, 355, 360, 388, 402, 598, 600, 616, 633, 696, 765, 906, 913, 1190, 1201, 1229, 1247]}, "(0, 0, ζ)": {"ζ = 0": [0, 0, 0, 113, 113, 174, 206, 206, 240, 240, 251, 251, 261, 329, 329, 330, 330, 339, 354, 417, 445, 610, 610, 624, 624, 732, 767, 900, 914, 1177, 1177, 1181, 1181], "ζ = 3/4*": [40, 40, 91, 97, 97, 169, 172, 172, 219, 219, 244, 278, 278, 315, 315, 340, 349, 349, 355, 415, 451, 610, 610, 624, 624, 732, 769, 902, 913, 1168, 1168, 1191, 1191], "ζ = 3/2": [61, 61, 69, 69, 133, 133, 144, 164, 218, 223, 223, 295, 295, 300, 300, 339, 355, 359, 359, 422, 452, 611, 611, 624, 624, 733, 771, 905, 910, 1164, 1164, 1196, 1196]}}, "density_of_states": {"bin_width_cm-1": 100, "percent_of_modes": [6, 15, 18, 19, 4, 2, 12, 4, 0, 6, 0, 6, 5, 1], "percent_imaginary": 2.7}, "mean_frequency_cm-1": null, "zero_point_energy_meV_per_atom": null, "vibrational_entropy_J_per_K_mol_atoms": null, "isochoric_heat_capacity_J_per_K_mol_atoms": null}, "structure": {"cell": {"a": 4.733, "c": 17.19}, "sites": [["Ni", "6c", 0, 0, 0.1744], ["Ge", "3a", 0, 0, 0], ["B", "6c", 0, 0, 0.4272], ["O", "18f", 0.0104, 0.2978, 0.5714]], "relaxed_in": "r²SCAN+U+rVV10 (U = 2.4 eV on Ni)", "starting_structure": "a calculated one from the Alexandria database"}, "ground_state": {"method": "r²SCAN+U+rVV10", "program": "our DFT code", "energy_above_hull_meV_per_atom": 237, "magnetic_order": "antiferromagnetic"}, "notes_on_the_results": {"notes": ["There are imaginary modes at 3 of the 4 wavevectors that were calculated. The lowest calculated mode is 112i cm⁻¹ at q = (1/2, 0, 1/2). It has 77% of its kinetic energy on Ge and 14% on O, and moves the atoms mostly along c. Ge moves furthest. So the crystal would distort at 0 K, unless zero-point motion prevents it. Heat can make such a structure stable, which harmonic phonons can't show.", "The sums over the modes don't count as values, since they need every mode to be real. With every imaginary mode, which is 2.7% of all, taken as a real one of the same size, the sums over the zone give a mean frequency of 474 cm⁻¹, a zero-point energy of 88.1 meV per atom, and at 298 K an entropy of 17.7 and a heat capacity of 16.8 J/(K·mol of atoms). The lowest gap in the spectrum runs from 452 to 589 cm⁻¹.", "The forces are those of its calculated antiferromagnetic order at 0 K.", "The remaining notes are on the crystal's structure and ground state.", "The crystal's relaxation began in space group P-3 with 11 atoms in the primitive cell, and didn't keep that symmetry.", "The lowest calculated mixture of competing phases rests on the fitted energy of Ni, with which that metal's compounds are usually off by 0.1 eV for each of its atoms, and seldom by over 0.3. Alloys and other metal-rich compounds of Ni are left out in r²SCAN+U+rVV10, and one of them might lower the mixture."]}, "run_times": {"this_property": ["Our DFT code, r²SCAN+U+rVV10 single point (11 atoms, 200 k-points, spin-polarised): 35 s on 4 vCPUs (AMD EPYC).", "Our DFT code, r²SCAN+U+rVV10 single point, 54 runs (spin-polarised): from 18 s (11 atoms, 200 k-points) to 48 s (22 atoms, 100 k-points) on 16 vCPUs, summing to 28 min.", "Our DFT code, PBEsol+U single point, 2 runs (spin-polarised): 24 s (11 atoms, 320 k-points) and 38 s (22 atoms, 48 k-points) on 4 vCPUs (AMD EPYC).", "Our DFT code, PBEsol+U relaxation, 2 runs (22 atoms, spin-polarised): 32 s (48 k-points, 7 steps) and 44 s (160 k-points, 2 steps) on 16 vCPUs (AMD EPYC).", "Our DFT code, PBEsol+U single point with band energies (11 atoms, 320 k-points, bands at 140 k-points, spin-polarised): 15 s on 16 vCPUs (AMD EPYC).", "Our DFT code, PBEsol+U single point with band energies, 2 runs (11 atoms, 320 k-points, spin-polarised): 26 s (bands at 19 k-points) and 28 s (bands at 57 k-points) on 4 vCPUs (AMD EPYC).", "Our DFT code, PBEsol+U DFPT permittivity and Born charges with their ground state (11 atoms, 196 k-points, further k-points of its own for the field's response, spin-polarised): 26 s on 16 vCPUs (AMD EPYC).", "phonopy, phonon spectrum and thermal properties from given force constants (11 atoms): 5 s on 4 vCPUs (AMD EPYC).", "phonopy, phonon density of states from given force constants (11 atoms): 3 s on 4 vCPUs (AMD EPYC).", "phonopy, phonon dispersion from given force constants (11 atoms): 1 s on 4 vCPUs (AMD EPYC).", "Together these used 8.2 vCPU-hours."]}}